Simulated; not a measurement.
{"formula": "BiGaO3", "space_group": "R3c", "property": "Seebeck coefficient against doping and temperature", "of": {"carriers": "holes"}, "method": {"name": "Boltzmann equation at a constant relaxation time, on r²SCAN's bands with spin–orbit coupling", "program": "The DFT code and BoltzTraP2 26.3.1", "known_error": "In our only tests with gaps over 1 eV in r²SCAN, on three oxides and TiCoSb, whose gaps reach 2.2 eV, it fell short of all 14 measured coefficients, typically by a third."}, "notes": ["BoltzTraP2 interpolated the bands from 347 k-points that symmetry leaves distinct, and misses further points near the edges by about 1 meV.", "Each mass is that of one parabolic band with as many holes and the same conductivity or Seebeck coefficient.", "The values without an axis are for grains of all orientations side by side.", "While one sign of carrier conducts, the coefficient depends on how the relaxation time changes with energy, and not on its length. The second set of values has scattering in proportion to the density of states, which in doped crystals missed measurements by more, nearly always falling short, and sometimes had the wrong sign.", "Doping only moves the Fermi level in the static crystal's bands, which is crude at 10²¹ per cm³. Phonon drag and polarons are left out, and whether the crystal can be so doped or so heated isn't calculated.", "The remaining notes are on the crystal's structure and ground state.", "With spin–orbit coupling a gap in r²SCAN is usually too narrow, so it needn't be nearer the real one than the gap without."], "caution": "Some of these results are doubtful; see the notes after them.", "values": {"net_doping_per_cm3": [1e+18, 1e+19, 1e+20, 1e+21], "seebeck_coefficient_microvolt_per_K": {"300 K": [752, 554, 358, 174], "600 K": [830, 632, 434, 238], "900 K": [859, 661, 462, 264]}, "seebeck_coefficient_with_scattering_by_density_of_states_microvolt_per_K": {"300 K": [671, 474, 281, 121], "600 K": [788, 590, 393, 206], "900 K": [842, 644, 446, 252]}, "seebeck_coefficient_by_axis_microvolt_per_K": {"a": {"300 K": [755, 557, 360, 177], "600 K": [830, 632, 434, 237], "900 K": [857, 658, 460, 261]}, "c": {"300 K": [744, 546, 350, 166], "600 K": [830, 632, 434, 240], "900 K": [867, 669, 470, 273]}}, "conductivity_over_relaxation_time_1e18_per_ohm_m_s": {"300 K": [0.013, 0.13, 1.3, 12], "600 K": [0.011, 0.11, 1.1, 10], "900 K": [0.0092, 0.092, 0.91, 8.9]}, "conductivity_over_relaxation_time_by_axis_1e18_per_ohm_m_s": {"a": {"300 K": [0.015, 0.15, 1.5, 14], "600 K": [0.012, 0.12, 1.2, 12], "900 K": [0.01, 0.1, 1.0, 10]}, "c": {"300 K": [0.0098, 0.098, 0.97, 8.8], "600 K": [0.0077, 0.077, 0.77, 7.3], "900 K": [0.0067, 0.067, 0.66, 6.5]}}, "fermi_level_below_the_valence_band_top_eV": {"300 K": [-0.16, -0.1, -0.04, 0.04], "600 K": [-0.38, -0.26, -0.14, -0.01], "900 K": [-0.62, -0.44, -0.26, -0.07]}, "conductivity_mass_in_electron_masses": {"300 K": [2.1, 2.1, 2.2, 2.3], "600 K": [2.6, 2.6, 2.6, 2.7], "900 K": [3.1, 3.1, 3.1, 3.2]}, "seebeck_mass_in_electron_masses": {"300 K": [7.4, 7.4, 7.5, 7.6], "600 K": [6.8, 6.8, 6.8, 6.6], "900 K": [5.7, 5.7, 5.6, 5.5]}, "highest_power_factor_over_relaxation_time_1e10_W_per_m_K2_s": {"300 K": 37, "600 K": 59, "900 K": 62}, "doping_at_that_power_factor_per_cm3": {"300 K": 1e+21, "600 K": 1e+21, "900 K": 1e+21}, "seebeck_coefficient_at_that_power_factor_microvolt_per_K": {"300 K": 174, "600 K": 238, "900 K": 264}, "gap_of_these_bands_eV": 3.16}, "structure": {"cell": {"a": 5.528, "c": 13.744}, "sites": [["Bi", "6a", 0, 0, 0], ["Ga", "6a", 0, 0, 0.2228], ["O", "18b", 0.1174, 0.3508, 0.2878]], "relaxed_in": "r²SCAN", "starting_structure": "a calculated one from the Materials Project"}, "ground_state": {"method": "r²SCAN", "program": "dft", "energy_above_hull_meV_per_atom": 51, "magnetic_order": "none"}, "notes_on_the_results": {"notes": ["The bands have a gap of 3.16 eV, against a gap of 3.60 eV without spin–orbit coupling.", "Within 0.3 eV of their top, the valence bands have maxima at a point near k = (0, 0.26, 1.13) (6 valleys, in one spin–orbit branch), at a point near k = (0.01, 0.26, 1.14) (6 valleys, in one spin–orbit branch, 0.02 eV lower), at a point near k = (0.12, 0.12, 1.5) (one valley, in one spin–orbit branch, 0.09 eV lower) and at a point near k = (0.19, 0, 1.48) (one valley, in one spin–orbit branch, 0.10 eV lower). Here k is in the reciprocal axes of the conventional cell. Valleys with a barrier of under 15 meV between them count as one. Where the coupling parts the spins, a valley that is named for a point may lie beside it.", "The highest power factor is sought among the dopings of 10¹⁷ to 10²¹ per cm³ that give the coefficient the carriers' own sign, and leave the Fermi level within 0.5 eV of the gap. At 300, 600 and 900 K it is still rising at one of those limits.", "The remaining notes are on the crystal's structure and ground state.", "Another structure of this formula, a measured one (COD 4002370) in space group Pcca, lies 35 meV per atom below the crystal.", "Without spin–orbit coupling, a wide gap in r²SCAN of an oxide of Bi is typically within about 10% of the measured edge of absorption."]}, "run_times": {"this_property": ["r²SCAN+SOC single point with band energies, 3 runs (10 atoms, 4×4×4 k-mesh): from 7 s (bands at 44 k-points) to 24 s (bands at 246 k-points) on 16 vCPUs (AMD EPYC), summing to 47 s.", "BoltzTraP2, band interpolation and Boltzmann transport (10 atoms, 16 bands, 347 irreducible k-points): 11 s on 4 vCPUs (AMD EPYC).", "BoltzTraP2, band interpolation and search for valleys (10 atoms, 16 bands, 347 irreducible k-points): 4 s on 4 vCPUs (AMD EPYC).", "Together these used 14 vCPU-minutes."]}}